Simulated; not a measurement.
{"material": "amorphous Fe₅₇Ni₂₇Ta₁₆", "nominal_atomic_percent": {"Fe": 57.0, "Ni": 27.0, "Ta": 16.0}, "how_its_cells_were_made": "The learned potential PET-OMat-S 1.0 cooled 4 melts of about 100 atoms (starting temperature 1700 to 1800 K) at 14 to 120 K/ps, with its pressure corrected to DFT's, to 45% of their starting temperature, and then to 300 K in a few ps. VASP, in r²SCAN at one k-point, with collinear spin from a ferromagnetic start, then relaxed each glass's atoms and volume at 0 K. So fast a quench leaves more disorder than a real glass has, and the composition may really crystallise or unmix.", "cell": "Number 4 of 4. One cell's values scatter about the glass's.", "atoms_in_the_cell": {"Fe": 57, "Ni": 27, "Ta": 16}, "structure": {"method": "A learned potential's quench, relaxed in r²SCAN by VASP.", "cubic_cell_side_angstrom": 10.773, "positions_angstrom": {"Fe": [[9.77, 4.93, 1.29], [4.55, 2.89, 9.41], [6.53, 3.16, 3.5], [3.59, 10.65, 2.29], [2.28, 2.28, 4.71], [3.77, 6.12, 5.43], [8.49, 7.3, 4.27], [10.17, 6.88, 10.25], [8.23, 4.62, 5.1], [0.28, 9.68, 6.67], [4.69, 8.03, 9.42], [2.58, 4.02, 8.79], [9.75, 2.76, 7.37], [5.58, 10.1, 0.46], [0.42, 7.56, 7.76], [6.28, 1.74, 10.58], [7.84, 5.71, 0.13], [5.88, 1.3, 2.13], [6.18, 5.73, 4.77], [3.68, 9.47, 4.34], [3.77, 2.84, 2.67], [4.95, 7.49, 6.99], [6.33, 6.38, 8.95], [9.27, 9.01, 8.84], [0.69, 8.99, 9.9], [0.07, 7.93, 5.12], [8.73, 2.15, 5.16], [8.11, 9.41, 2.66], [7.92, 4.35, 7.59], [2.67, 1.42, 8.85], [3.98, 1.3, 0.44], [0.71, 6.78, 1.47], [7.31, 10.63, 9.27], [10.47, 8.51, 2.93], [10.19, 2.38, 0.97], [4.17, 5.31, 9.92], [5.75, 9.74, 2.83], [2.7, 4.22, 6.37], [9.41, 10.22, 4.55], [0.14, 1.14, 5.82], [7.45, 5.2, 2.59], [8.44, 1.43, 2.75], [2.85, 6.44, 7.71], [8.97, 8.42, 6.5], [6.55, 2.25, 8.12], [8.71, 6.67, 8.46], [5.33, 3.69, 1.07], [6.51, 2.81, 5.86], [4.44, 9.75, 6.57], [4.74, 5.33, 2.9], [8.91, 7.1, 1.81], [7.98, 0.29, 0.79], [6.62, 7.41, 2.63], [7.29, 6.62, 6.59], [6.89, 8.74, 7.94], [7.14, 0.55, 4.41], [10.32, 0.05, 1.97]], "Ni": [[4.5, 3.74, 4.86], [9.71, 9.0, 0.66], [9.44, 4.46, 9.71], [2.44, 0.34, 6.34], [9.23, 3.63, 3.16], [6.23, 0.42, 6.67], [4.75, 7.56, 3.97], [9.7, 6.06, 6.22], [1.33, 6.07, 5.76], [3.23, 9.69, 10.58], [0.49, 0.56, 8.23], [10.69, 1.76, 3.61], [4.16, 2.19, 6.94], [5.63, 6.13, 0.69], [2.48, 4.75, 3.97], [2.58, 3.12, 0.3], [2.36, 8.32, 5.96], [6.62, 4.11, 9.74], [1.43, 2.54, 7.18], [1.81, 1.42, 2.25], [0.93, 4.82, 10.64], [1.65, 9.1, 1.54], [9.83, 0.2, 10.07], [2.94, 5.45, 1.36], [7.81, 3.2, 1.11], [0.48, 2.68, 9.48], [10.39, 5.91, 3.66]], "Ta": [[8.61, 2.21, 9.58], [1.36, 0.6, 0.03], [2.51, 9.34, 8.24], [6.66, 8.95, 5.22], [4.12, 7.97, 1.45], [8.67, 0.26, 7.1], [2.09, 7.24, 3.53], [7.31, 8.25, 10.68], [2.19, 6.99, 10.07], [4.89, 0.2, 8.85], [1.33, 10.26, 4.05], [5.13, 4.65, 7.36], [0.15, 3.87, 5.22], [0.4, 5.02, 8.04], [4.65, 1.05, 4.62], [1.06, 3.85, 2.32]]}}, "density": {"method": "The volume that VASP's r²SCAN gave after the learned potential's quench.", "known_error": "Against 31 measured amorphous metals it was 3% high on average, and its root-mean-square error in a change was 9%.", "g_per_cm3": 10.2}}